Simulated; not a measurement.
{"property": "formation energy and charge levels of a defect in a 2D semiconductor or insulator", "host": "monolayer PtS₂ (1T)", "formula": "PtS2", "defect": "an adatom of O", "symbol": "O_ad", "series": ["Adatoms on monolayer PtS₂, with what is put in changing", "Monolayers with O as an adatom, with the host changing"], "method": "Plane-wave PAW DFT in our DFT code, on a free-standing monolayer that repeats only in its plane, with no symmetry and no vibrations. r²SCAN+rVV10 made 87 rough relaxations in a cell of 36 sites at one k-point, from different sites, remade bonds, random moves and net spins, and from the lowest neutral shapes among 120 relaxations in the learned potential PET-MAD and in another. r²SCAN+rVV10 relaxed the lowest few at each charge in the main cell of 75 sites at Γ, and HSE06, which has no dispersion here, relaxed the lowest few of those, and each charge's shape at the next. r²SCAN+rVV10 also tried HSE06's lowest. rev-vdW-DF2 relaxed only r²SCAN+rVV10's lowest, or failing that HSE06's. Each of these three functionals has its own lattice, which is held. Forces were brought under 0.025 eV/Å. The charges from −2 to +2 were tried. The screened hybrid is a single point on HSE06's structure. It is r²SCAN with a share of exact exchange that follows the sheet's calculated screening, from 7% at short range to 100% at long range. Spin–orbit coupling is only in the values that name it, which are single points with any moment along the normal. Each listed charge's lowest state in the main cell was tested by our DFT code's search for lower electronic states. A charged cell is corrected to a lone defect by our own form of the dielectric-slab correction (after Komsa and others, Phys. Rev. X 4, 031044), with r²SCAN+rVV10's static polarisabilities and the far atoms' potentials.", "lab_check_and_known_error": "This kind missed its lab check for levels, sites and ionisation energies, and passed it for the type of doping. The levels were measured by tunnelling in Mo and W dichalcogenides on substrates, while these sheets are free, and are themselves uncertain by 0.1 to 0.35 eV. With spin–orbit shifts added, HSE06's one-electron levels missed 21 measured depths by 0.30 eV on average (14% of the gap, against a mark of 10%), mostly by being shallower, and ordered 87% of clearly different pairs rightly. Its charge transition levels missed 12 by 0.29 eV (15%), the screened hybrid's by 0.27 (14%), and both ordered only 55% rightly. HSE06 had the measured type of doping in 24 of 26 cases, and the site, shape or spin in 10 of 14, some of them measured on thicker crystals, and two hosts' ionisation energies missed by 3% on average. Before doubtful measurements were set aside those were 25 of 29, 10 of 15 and, for three hosts, 6%. No formation energy was checked against a measurement. In r²SCAN+rVV10, and mostly in Mo and W dichalcogenides, a cell about twice as large moved formation energies and levels by 0.02 eV on average (under 1% of the mean energy or gap), though a shallow carrier's can move by 0.2. In that functional VASP repeated 49 formation energies to 0.02 eV on average (0.7% of their mean size), and 99 levels to under 0.01 eV (0.3% of the gap). In 59 cases from across this kind, a search with three times the starts found an HSE06 state that was over 0.1 eV lower (4% of a typical gap) at 10 of 195 charges, by up to 0.85 eV, though at none in a Mo or W dichalcogenide.", "definitions": "A defect counts as named while its guests stay near their sites and no other atom leaves its own by most of a bond. Other defects of the same atoms, such as swaps, weren't searched in full. Charge transition levels are thermodynamic, between the lowest shapes and spins found at each charge, and include the weakly screened energy of charging a sheet in vacuum. Of the band gaps, only the screened hybrid's and G₀W₀'s have that energy too, so a level just beyond another method's edge (a negative depth) can be inside a free sheet's gap. The screened hybrid's depths can be a few tenths of an eV too large, as its gap is mostly wider than G₀W₀'s and lacks spin–orbit coupling. A substrate or a dielectric would narrow the gap, and make donors and acceptors shallower. A carrier spreads over the cell if its mean weight on the outer half of the atoms is over 60% of that on all. A charge that is only such a carrier isn't counted, and a method that doesn't hold a charge has no value for its levels. A defect that is positive at mid-gap acts as a donor, and one that is negative as an acceptor, while a neutral one may still be a deep trap. There two charges are given where a level lies within 0.1 eV, and a neutral defect's spread carrier counts as given up. The screening length is 2π times the in-plane polarisability. One-electron levels are Kohn–Sham eigenvalues above that method's valence band, aligned by the far atoms with no charge correction. They're among the ten bands on either side of the last filled one, less those that spread over the cell. Without spin or spin–orbit coupling each holds two electrons. HSE06's solid reservoirs have r²SCAN+rVV10's cells, which are scaled to its own minimum unless they hold layers, chains or molecules. In a limit that is rich in one of the host's elements, the monolayer sets the other's, and no further compound is considered. A method in which the monolayer is unstable against its elements has no such limits. Heights count from the bent sheet, and nearest atoms are in Å from the defect's middle, with z along the normal. Moments are Hirshfeld's. A small v is a vacancy.", "notes": ["HSE06 suits metals poorly, so its formation energies that rest on metallic Pt are less sure, though the levels don't rest on that. In HSE06, r²SCAN+rVV10 and rev-vdW-DF2 that metal has a cohesion of about 4.9, 6.1 and 5.9 eV an atom.", "At the charge +2, HSE06 didn't hold a further hole at the defect.", "In HSE06 the level to the charge -2 lies well inside the conduction band, and isn't listed.", "In the screened hybrid the charge +1 is stable over less than 0.15 eV, which is within the method's error.", "In the screened hybrid the charge -1 is stable over less than 0.15 eV, which is within the method's error."], "host_values": {"lattice_constants_Å": {"HSE06": [3.525], "r²SCAN+rVV10": [3.524], "rev-vdW-DF2": [3.551]}, "bonds_in_HSE06_Å": {"Pt–S": [2.38]}, "band_gap_eV": {"HSE06": 2.69, "screened hybrid": 3.16, "r²SCAN+rVV10": 2.06, "rev-vdW-DF2": 1.76, "r²SCAN+rVV10 with spin–orbit coupling": 2.02, "G₀W₀ from r²SCAN, on HSE06's structure": 3.03}, "valence_band_from_the_vacuum_eV": {"HSE06": -7.02, "screened hybrid": -7.26, "r²SCAN+rVV10": -6.68, "rev-vdW-DF2": -6.56, "r²SCAN+rVV10 with spin–orbit coupling": -6.6}, "static_screening_length_in_r²SCAN+rVV10_Å": 37.1, "carriers_trapped_by_the_perfect_sheet": {"about": "In the same cells and methods, the sheet with no defect was searched for a pair of holes or of electrons that traps itself, from joined atoms and broken bonds, and in HSE06 for a single carrier, from a few distortions. A positive depth means that they are lower trapped than in the band, and a negative one that the state is metastable. No barrier to trapping was calculated, and none of this was checked against a measurement.", "states": [{"carriers": "an electron", "structure_in_HSE06": "No bond is made or broken. The largest moment is 0.37 μB, on Pt.", "transition": "(0/-1)", "below_the_conduction_band_eV": {"HSE06": -0.29, "screened hybrid": 0.0}}, {"carriers": "a hole", "structure_in_HSE06": "No bond is made or broken. The largest moment is 0.27 μB, on S.", "transition": "(+1/0)", "above_the_valence_band_eV": {"HSE06": -0.38}}]}, "formation_energy_eV_per_formula_unit": {"HSE06": -1.43, "r²SCAN+rVV10": -1.1, "rev-vdW-DF2": -0.99}}, "formation_energy_when_neutral_eV": {"from O₂ gas": {"HSE06": -0.73, "r²SCAN+rVV10": -0.98, "rev-vdW-DF2": -1.0}}, "energy_released_as_the_free_neutral_atom_joins_the_sheet_eV": {"HSE06": 3.45, "r²SCAN+rVV10": 3.81, "rev-vdW-DF2": 4.08}, "charge_with_the_Fermi_level_at_mid_gap": {"HSE06": "0", "screened hybrid": "0", "r²SCAN+rVV10": "0", "rev-vdW-DF2": "0"}, "charges_stable_within_the_gap": {"HSE06": [0], "screened hybrid": [1, 0, -1]}, "charge_transition_levels": [{"transition": "(+1/0)", "from_the_vacuum_eV": {"HSE06": -7.23, "screened hybrid": -7.16, "r²SCAN+rVV10": -7.0, "r²SCAN+rVV10 with spin–orbit coupling": -6.95}, "above_the_valence_band_eV": {"HSE06": -0.21, "screened hybrid": 0.11, "r²SCAN+rVV10": -0.32, "r²SCAN+rVV10 with spin–orbit coupling": -0.35}, "below_the_conduction_band_eV": {"HSE06": 2.9, "screened hybrid": 3.05, "r²SCAN+rVV10": 2.38, "r²SCAN+rVV10 with spin–orbit coupling": 2.37}, "notes_on_the_results": {"caution": ["In HSE06 the perfect sheet's own level for trapped holes is deeper than this one or within 0.2 eV of it, so in this step the defect holds them little better, if at all."]}}, {"transition": "(0/-1)", "from_the_vacuum_eV": {"HSE06": -4.16, "screened hybrid": -4.25, "r²SCAN+rVV10": -4.28, "rev-vdW-DF2": -4.42, "r²SCAN+rVV10 with spin–orbit coupling": -4.25}, "above_the_valence_band_eV": {"HSE06": 2.85, "screened hybrid": 3.02, "r²SCAN+rVV10": 2.4, "rev-vdW-DF2": 2.14, "r²SCAN+rVV10 with spin–orbit coupling": 2.35}, "below_the_conduction_band_eV": {"HSE06": -0.17, "screened hybrid": 0.14, "r²SCAN+rVV10": -0.34, "rev-vdW-DF2": -0.38, "r²SCAN+rVV10 with spin–orbit coupling": -0.33}, "notes_on_the_results": {"caution": ["In HSE06 and the screened hybrid the perfect sheet's own level for trapped electrons is deeper than this one or within 0.2 eV of it, so in this step the defect holds them little better, if at all."]}}], "agreement_of_the_methods": "HSE06, r²SCAN+rVV10 and rev-vdW-DF2 agree on the sign of the formation energy from the elements, and span 0.27 eV, or 27% of the largest. HSE06, screened hybrid, r²SCAN+rVV10 and rev-vdW-DF2 agree on its charge at mid-gap. From the vacuum, the 3 functionals' (+1/0) levels span 0.23 eV, or 9% of HSE06's gap. From the vacuum, the 4 functionals' (0/-1) levels span 0.26 eV, or 10% of HSE06's gap.", "states": [{"charge": 1, "method": "HSE06", "net_spin_μB": 1, "structure": "One O lies 1.39 Å beyond the sheet's outer plane of atoms, in line with a site of S along the normal, with 1 S at 1.46 Å.", "largest_moments_μB": ["S 0.20", "O 0.19", "S 0.13", "S 0.08"], "Bader_charges_e": ["O -1.16"], "one_electron_levels_in_the_gap_eV": {"HSE06": ["2.49: up, empty, 55% on S, 43% on Pt", "0.37: down, empty, 65% on S, 21% on Pt, 14% on O", "2.55: down, empty, 57% on S, 41% on Pt"], "r²SCAN+rVV10 with spin–orbit coupling": ["0.04: empty", "1.90: empty", "1.93: empty"]}, "charge_correction_eV": 0.75, "nearest_atoms": ["O 0.00 0.00 2.63", "S -0.01 0.05 1.17", "Pt -1.78 1.00 0.04", "Pt 1.80 0.99 0.02", "Pt 0.02 -2.05 0.00"]}, {"charge": 0, "method": "HSE06", "net_spin_μB": 0, "structure": "One O lies 1.36 Å beyond the sheet's outer plane of atoms, in line with a site of S along the normal, with 1 S at 1.46 Å.", "Bader_charges_e": ["O -1.25"], "one_electron_levels_in_the_gap_eV": {"HSE06": ["0.04 (×2): filled, 70% on S, 20% on Pt, 10% on O"], "r²SCAN+rVV10 with spin–orbit coupling": ["0.06 (×2): filled", "2.01 (×2): empty"]}, "nearest_atoms": ["O 0.00 0.00 2.57", "S 0.00 0.00 1.11", "Pt 1.77 1.02 -0.01", "Pt 0.00 -2.05 -0.01", "Pt -1.77 1.02 -0.01"], "next_states_found": [{"higher_by_eV": {"HSE06": 0.19}, "net_spin_μB": 0, "structure": "One O lies 0.48 Å beyond the sheet's outer plane of atoms, with 1 S at 1.55 Å and 1 Pt at 2.04 Å. Of the host's atoms, these have drawn apart: Pt–S from 2.38 to 3.08 Å. The sheet bends by 0.2 Å across the cell."}]}, {"charge": -1, "method": "HSE06", "net_spin_μB": 1, "structure": "One O lies 1.41 Å beyond the sheet's outer plane of atoms, in line with a site of S along the normal, with 1 S at 1.46 Å.", "largest_moments_μB": ["Pt 0.17", "Pt 0.17", "Pt 0.16", "S 0.09", "S 0.09", "S 0.08"], "Bader_charges_e": ["O -1.26"], "one_electron_levels_in_the_gap_eV": {"HSE06": ["0.19 (×2): up, filled, 69% on S, 20% on Pt, 10% on O", "2.19: up, filled, 56% on S, 43% on Pt", "0.01 (×2): down, filled, 74% on S, 26% on Pt", "0.26 (×2): down, filled, 69% on S, 20% on Pt, 11% on O"], "r²SCAN+rVV10 with spin–orbit coupling": ["0.12: filled", "0.17 (×2): filled", "0.22: filled", "1.91: filled"]}, "charge_correction_eV": 0.85, "nearest_atoms": ["O 0.00 0.00 2.64", "S -0.01 0.00 1.18", "Pt 1.79 1.04 0.01", "Pt -0.01 -2.08 0.01", "Pt -1.82 1.04 0.02"], "next_states_found": [{"higher_by_eV": {"HSE06": 0.21}, "net_spin_μB": 1, "structure": "One O lies 0.78 Å beyond the sheet's outer plane of atoms, with 1 S at 1.50 Å and 1 Pt at 2.40 Å. Of the host's atoms, these have drawn apart: Pt–S from 2.38 to 3.18 Å."}, {"higher_by_eV": {"HSE06": 0.25}, "net_spin_μB": 1, "structure": "One O lies 0.49 Å beyond the sheet's outer plane of atoms, with 1 S at 1.55 Å and 1 Pt at 2.03 Å. Of the host's atoms, these have drawn apart: Pt–S from 2.38 to 3.08 Å. The sheet bends by 0.2 Å across the cell."}]}], "lowest_neutral_shapes_of_the_search": [{"method": "r²SCAN+rVV10, roughly, in the small cell", "above_the_lowest_eV": 0.0, "net_spin_μB": 0, "structure": "One O lies 1.38 Å beyond the sheet's outer plane of atoms, in line with a site of S along the normal, with 1 S at 1.47 Å."}, {"method": "r²SCAN+rVV10, roughly, in the small cell", "above_the_lowest_eV": 0.22, "net_spin_μB": 0, "structure": "One O lies 0.50 Å beyond the sheet's outer plane of atoms, with 1 S at 1.55 Å and 1 Pt at 2.05 Å. Of the host's atoms, these have drawn apart: Pt–S from 2.39 to 3.08 Å."}, {"method": "r²SCAN+rVV10, roughly, in the small cell", "above_the_lowest_eV": 1.05, "net_spin_μB": 0, "structure": "One S lies 0.70 Å outwards and 0.72 Å sideways from a site of S, with 1 O at 1.62 Å and 1 Pt at 2.29 Å. From it, that site's other neighbours are 2 Pt at 3.21 Å. One O lies 0.08 Å inwards and 0.69 Å sideways from a site of S, with 1 S at 1.62 Å and 2 Pt at 2.15 Å."}], "run_times": ["r²SCAN+rVV10 single point in our DFT code (36 atoms): 13 s on 4 vCPUs (AMD EPYC).", "r²SCAN+rVV10 rough relaxations of the search, up to eight in turn, in our DFT code, 14 runs (37 atoms): 200 to 988 s each on 4 vCPUs (AMD EPYC, Intel Xeon).", "relaxations with a learned potential, and not DFT (37 atoms): 3 s on one shared H100.", "relaxations with the learned potential PET-MAD, and not DFT (37 atoms): 71 s on 16 vCPUs (AMD EPYC).", "r²SCAN+rVV10 single point in our DFT code, 6 runs (75 to 76 atoms): 23 to 72 s each on 16 vCPUs (AMD EPYC, Intel Xeon).", "r²SCAN+rVV10 relaxation in our DFT code, 12 runs (76 atoms): 40 to 244 s each on 16 vCPUs (AMD EPYC, Intel Xeon).", "HSE06 single point in our DFT code (75 atoms): 15 s on one H200.", "HSE06 relaxation in our DFT code, 7 runs (76 atoms): 10 to 23 s each on one H200.", "HSE06 relaxation in our DFT code, 4 runs (76 atoms): 180 to 536 s each on 16 vCPUs (AMD EPYC, Intel Xeon).", "HSE06 search for a lower electronic state in our DFT code, 2 runs (76 atoms): 646 to 5,531 s each on 32 vCPUs (Intel Xeon).", "HSE06 search for a lower electronic state in our DFT code, 3 runs (76 atoms): 25 to 38 s each on one H200.", "r²SCAN+rVV10 search for a lower electronic state in our DFT code, 4 runs (76 atoms): 157 to 362 s each on 16 vCPUs (AMD EPYC).", "screened hybrid single point in our DFT code (75 atoms): 20 s on one H200.", "screened hybrid single point with a search for a lower electronic state in our DFT code, 3 runs (76 atoms): 31 to 66 s each on one H200.", "rev-vdW-DF2 single point in our DFT code (75 atoms): 38 s on 16 vCPUs (AMD EPYC).", "rev-vdW-DF2 relaxation with a search for a lower electronic state in our DFT code, 4 runs (76 atoms): 78 to 170 s each on 16 vCPUs (AMD EPYC, Intel Xeon).", "r²SCAN+rVV10 spin–orbit single point in our DFT code (75 atoms): 12 s on one H200.", "r²SCAN+rVV10 spin–orbit single point with a search for a lower electronic state in our DFT code, 3 runs (76 atoms): 13 to 25 s each on one H200.", "screened hybrid single point with a search for a lower electronic state in our DFT code (76 atoms): 563 s on 32 vCPUs (Intel Xeon).", "r²SCAN+rVV10 spin–orbit single point with a search for a lower electronic state in our DFT code (76 atoms): 105 s on 32 vCPUs (Intel Xeon)."]}